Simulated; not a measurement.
{"molecule": "Zr(tBu)(OMe)3", "what": "How (tert-butyl)trimethoxozirconium ionises, takes up an electron and breaks into ions, in the gas", "formula": "C7H18O3Zr", "ligands": {"tBu": "tert-butyl", "OMe": "methoxo"}, "about": "Each species is calculated as one molecule in vacuum, in its lowest form found. Molecules are chosen to fill series, and some have never been made.", "series": ["The ions of M(tBu)(OMe)3, in the gas", "The ions of Zr(OMe)3X, in the gas", "Ions by the loss of tBu from M(tBu)(OMe)3, in the gas", "Ions by the loss of X from Zr(OMe)3X, in the gas", "Ions by the loss of OMe from M(tBu)(OMe)3, in the gas", "Ions by the loss of OMe from Zr(OMe)3X, in the gas"], "method": {"program": "PySCF 2.15.1, with density fitting. Our own code converges most of its orbitals, by direct minimisation, moves the atoms, and does some of its sums in a faster order.", "structures": "Relaxed in ωB97X-D3(BJ) and def2-TZVP (def2-SVP on C and H past 12 atoms), with core potentials beyond Kr, and with diffuse s and p functions for an anion. Differences of its forces gave the harmonic vibrations. Hirshfeld's charges and spins rest on spherical, spin-restricted Hartree–Fock atoms in their ground configurations, with fractional fillings.", "search": "A neutral's shapes, conformers and spins were searched with the learned potential OrbMol-v2, and then with DFT. Each ion was relaxed in its likely spins, first in def2-SVP, from the neutral's structure, from forms that the potential proposed and, with up to 8 atoms, from stretched and bent ones. It's the lowest form that any start reached, even if its bonds changed. Other isomers weren't searched for, and may lie lower.", "energies": "Differences of single points on those structures, with all electrons and scalar relativity (X2C), in x2c-TZVPPall with diffuse s, p and d functions (on H, x2c-TZVPall with a diffuse s). Each electronic state is the lowest found in ωB97X-D3(BJ), and the other methods start from it. Open shells are unrestricted, and so is a singlet where that was found to lower it. The main method is ωB97M-V, whose VV10 term is added after convergence, and B2GP-PLYP is a double hybrid. Each species has the spin that is lowest in ωB97M-V, unless all three other functionals put another lower. PBE0, and r²SCAN more so, tend to spread a hole or an extra electron too widely, which makes such ions too stable. An anion counts only if it holds its electron, in ωB97M-V and at its own structure, since the energy of one that doesn't depends on the basis.", "shared_terms": "Every method's value includes the same spin–orbit shift, from two-component X2C with Boettger's screening, in a split-valence basis, with 30% exact and 70% non-collinear Slater exchange, whose spin part is scaled where a transition metal's spin would otherwise change. In tests that scaling itself lowered a state by up to 0.14 eV (2% of an ionisation energy), and which states had it isn't recorded. The shift can also miss much of a degenerate level's lowering, which matters most in small radicals of heavy metals. Adiabatic values and thresholds are for 0 K, with the same unscaled zero-point energies. Vertical ones have none. An affinity is positive where the anion lies below the neutral.", "neutrals_whose_search_was_refined_in_PBE0-D3(BJ)_in_dft": ["Zr(tBu)(OMe)3", "Zr(OMe)3", "tBu", "OCH3"]}, "checks_against_measurements": ["On 24 measured vertical ionisation energies of transition metals' compounds (d⁰ and d¹⁰ halides and oxides, metallocenes and two carbonyls), ωB97M-V is off by a mean of 0.22 eV (2.3%), which passes the limit of 5% that was set beforehand, as do its trends. It had no case like this one, so this counts as unchecked.", "On 23 measured adiabatic ionisation energies of transition metals' compounds (small oxides, carbonyls, Cp compounds and three monofluorides), ωB97M-V is off by a mean of 0.22 eV (2.9%), which passes the limit of 5% that was set beforehand, as do its trends. It had no case like this one, so this counts as unchecked.", "On 36 measured adiabatic electron affinities of transition metals' compounds (mostly oxides and carbonyls, with only two halides), ωB97M-V is off by a mean of 0.20 eV (9.8%), which passes the limit of 12% that was set beforehand, as do its trends. It had no case like this one, so this counts as unchecked.", "On 14 measured vertical detachment energies (two thirds of them of metal halides' closed-shell anions), ωB97M-V is off by a mean of 0.13 eV (2.7%), but that is too few to judge. It gave no value for 1 more. Its mean signed error is -2.0%, and its largest is 0.22 eV. Its differences between related molecules are 17% off, and 5 of the 5 that are clearly not zero have the right sign. The other methods' mean errors are PBE0-D3(BJ) 11.1% on 14, r²SCAN-D4 15.0% on 14, B2GP-PLYP-D3(BJ) 5.4% on 14, CCSD(T) 1.2% on 14.", "On 16 measured thresholds of dissociative ionisation (of halomethanes, three hydrides and three carbonyls), ωB97M-V is off by a mean of 0.25 eV (2.1%), which passes the limit of 3% that was set beforehand, as do its trends. It had no case like this one, so this counts as unchecked.", "Vertical affinities and the other thresholds have no check of their own."], "check_of_the_search": "120 of these molecules, of up to 25 atoms, were drawn at random and calculated again from other starts, with twice the search. Of 63 main-group ones, 59 kept their ionisation energies and adiabatic affinity within 0.05 eV (about 0.5% of an ionisation energy), and in 1 a value changed by over 0.2 eV or only one search found the ion. Of 57 with a transition metal, 54 kept their ionisation energies and adiabatic affinity within 0.05 eV (about 0.5% of an ionisation energy), and in none a value changed by over 0.2 eV or only one search found the ion.", "check_in_a_second_code": "Psi4 1.11 repeated ωB97M-V's single points for 56 small molecules drawn at random, from its own first guess and with no search for the electronic state. Of 99 adiabatic ionisation energies and affinities, 88 agree within 0.02 eV (about 0.2% of an ionisation energy, or 1% of an affinity), and 9 differ by over 0.1 eV. In 8 of those Psi4's total energies are the higher, as they would be if it stopped in a higher state. The median difference is 0.3 meV. ", "ionisation": {"vertical_ionisation_energy": {"eV": {"ωB97M-V": 7.62, "PBE0-D3(BJ)": 7.45, "r²SCAN-D4": 7.26, "B2GP-PLYP-D3(BJ)": 7.53}, "agreement": "They agree on its sign, and span 0.36 eV (5% of ωB97M-V's).", "of_which_eV": {"spin–orbit": 0.0}}, "adiabatic_ionisation_energy": {"eV": {"ωB97M-V": 6.83, "PBE0-D3(BJ)": 6.68, "r²SCAN-D4": 6.53, "B2GP-PLYP-D3(BJ)": 6.76}, "agreement": "They agree on its sign, and span 0.30 eV (4% of ωB97M-V's).", "of_which_eV": {"zero-point": 0.0, "spin–orbit": 0.0}}, "the_ion's_relaxation_from_the_neutral's_structure_in_ωB97M-V_eV": -0.78, "the_orbital_that_is_emptied_in_ωB97M-V": {"percent_on": {"C 2p": 55, "H 1s": 17, "Zr 4d": 16}, "rms_radius_Å": 1.8, "without_that_electron_it_is_a": "doublet"}}, "attachment": {"adiabatic_electron_affinity": {"eV": {"ωB97M-V": -0.38, "PBE0-D3(BJ)": -0.32, "r²SCAN-D4": -0.2, "B2GP-PLYP-D3(BJ)": -0.45}, "agreement": "They agree on its sign, and span 0.25 eV (66% of ωB97M-V's).", "of_which_eV": {"zero-point": 0.09, "spin–orbit": 0.0}}, "anion's_vertical_detachment_energy": {"eV": {"ωB97M-V": 0.62, "PBE0-D3(BJ)": 0.67, "r²SCAN-D4": 0.71, "B2GP-PLYP-D3(BJ)": 0.57}, "agreement": "They agree on its sign, and span 0.14 eV (23% of ωB97M-V's).", "of_which_eV": {"spin–orbit": 0.0}}, "the_extra_electron's_orbital_in_the_relaxed_anion_in_ωB97M-V": {"percent_on": {"Zr 4d": 60, "Zr 5s": 25, "O 2p": 4, "beyond the free atoms' filled and partly filled shells": 7}, "rms_radius_Å": 2.1, "without_that_electron_it_is_a": "singlet"}, "notes": ["At the neutral's structure, Zr(tBu)(OMe)3⁻ isn't bound in these calculations, so no vertical affinity is given.", "In ωB97M-V the anion lies above the neutral and a free electron, so it's at best metastable."]}, "breaking": {"a_threshold_is": "The least energy that an electron has to bring, for two parts at rest in their lowest forms. An ion can appear later than that, since no barrier or rate of breaking is calculated, and attachment happens only at the molecule's resonances, which aren't calculated either. A negative threshold means that the step gives out energy. To break a bond into neutrals or an ion pair, an electron usually has to excite the molecule first, which can take several eV more than the energy given. Only the breaks that are listed were calculated, and another, such as one within a ligand or the loss of H2 or HX, may need less.", "breaks": [{"parts": [{"species": "Zr(OMe)3", "name": "trimethoxozirconium", "spins": {"Zr(OMe)3": "doublet", "Zr(OMe)3⁺": "singlet", "Zr(OMe)3⁻": "singlet"}, "in_ωB97M-V_eV": {"adiabatic ionisation energy": 5.87, "adiabatic electron affinity": 0.25}}, {"species": "tBu", "name": "tert-butyl radical", "spins": {"tBu": "doublet", "tBu⁺": "singlet", "tBu⁻": "singlet"}, "in_ωB97M-V_eV": {"adiabatic ionisation energy": 6.61, "adiabatic electron affinity": -0.14}}], "thresholds": [{"bond dissociation energy at 0 K": "Zr(tBu)(OMe)3 → Zr(OMe)3 + tBu", "eV": {"ωB97M-V": 2.6, "PBE0-D3(BJ)": 2.45, "r²SCAN-D4": 2.33, "B2GP-PLYP-D3(BJ)": 2.66}, "agreement": "They agree on its sign, and span 0.33 eV (13% of ωB97M-V's).", "of_which_eV": {"zero-point": -0.08, "spin–orbit": 0.0}}, {"dissociative ionisation": "e⁻ + Zr(tBu)(OMe)3 → Zr(OMe)3⁺ + tBu + 2 e⁻", "eV": {"ωB97M-V": 8.48, "PBE0-D3(BJ)": 8.33, "r²SCAN-D4": 8.19, "B2GP-PLYP-D3(BJ)": 8.48}, "agreement": "They agree on its sign, and span 0.29 eV (3% of ωB97M-V's).", "of_which_eV": {"zero-point": -0.04, "spin–orbit": 0.0}, "dissociation_energy_of_Zr(tBu)(OMe)3⁺_into_these_in_ωB97M-V_eV": 1.65}, {"dissociative ionisation": "e⁻ + Zr(tBu)(OMe)3 → Zr(OMe)3 + tBu⁺ + 2 e⁻", "eV": {"ωB97M-V": 9.22, "PBE0-D3(BJ)": 9.2, "r²SCAN-D4": 9.11, "B2GP-PLYP-D3(BJ)": 9.38}, "agreement": "They agree on its sign, and span 0.27 eV (3% of ωB97M-V's).", "of_which_eV": {"zero-point": -0.08, "spin–orbit": 0.0}, "dissociation_energy_of_Zr(tBu)(OMe)3⁺_into_these_in_ωB97M-V_eV": 2.39}, {"dissociative attachment": "e⁻ + Zr(tBu)(OMe)3 → Zr(OMe)3⁻ + tBu", "eV": {"ωB97M-V": 2.35, "PBE0-D3(BJ)": 2.25, "r²SCAN-D4": 2.16, "B2GP-PLYP-D3(BJ)": 2.36}, "agreement": "They agree on its sign, and span 0.20 eV (9% of ωB97M-V's).", "of_which_eV": {"zero-point": -0.14, "spin–orbit": 0.0}, "dissociation_energy_of_Zr(tBu)(OMe)3⁻_into_these_in_ωB97M-V_eV": 1.97}, {"dissociative attachment": "e⁻ + Zr(tBu)(OMe)3 → Zr(OMe)3 + tBu⁻", "eV": {"ωB97M-V": 2.74, "PBE0-D3(BJ)": 2.7, "r²SCAN-D4": 2.56, "B2GP-PLYP-D3(BJ)": 2.81}, "agreement": "They agree on its sign, and span 0.25 eV (9% of ωB97M-V's).", "of_which_eV": {"zero-point": -0.15, "spin–orbit": 0.0}, "dissociation_energy_of_Zr(tBu)(OMe)3⁻_into_these_in_ωB97M-V_eV": 2.37}, {"ion pair": "e⁻ + Zr(tBu)(OMe)3 → Zr(OMe)3⁺ + tBu⁻ + e⁻", "eV": {"ωB97M-V": 8.62, "PBE0-D3(BJ)": 8.58, "r²SCAN-D4": 8.42, "B2GP-PLYP-D3(BJ)": 8.62}, "agreement": "They agree on its sign, and span 0.20 eV (2% of ωB97M-V's).", "of_which_eV": {"zero-point": -0.1, "spin–orbit": 0.0}}]}, {"parts": [{"species": "Zr(tBu)(OMe)2", "name": "(tert-butyl)dimethoxozirconium", "spins": {"Zr(tBu)(OMe)2": "doublet", "Zr(tBu)(OMe)2⁺": "singlet", "Zr(tBu)(OMe)2⁻": "singlet"}, "in_ωB97M-V_eV": {"adiabatic ionisation energy": 5.4, "adiabatic electron affinity": 0.24}}, {"species": "OCH3", "name": "methoxy radical", "spins": {"OCH3": "doublet", "OCH3⁺": "singlet", "OCH3⁻": "singlet"}, "in_ωB97M-V_eV": {"adiabatic ionisation energy, to OCH3⁺ (rearranged)": 7.17, "adiabatic electron affinity": 1.46}, "notes": ["OCH3⁺ has 1 stretched or broken C–H bond (1.89 Å) and 1 new O–H contact at a bonding distance (0.98 Å).", "In the search's def2-SVP, the lowest form with the neutral's bonds is a triplet 3.5 eV higher, which may not be a minimum."]}], "thresholds": [{"bond dissociation energy at 0 K": "Zr(tBu)(OMe)3 → Zr(tBu)(OMe)2 + OCH3", "eV": {"ωB97M-V": 5.05, "PBE0-D3(BJ)": 4.85, "r²SCAN-D4": 4.79, "B2GP-PLYP-D3(BJ)": 5.17}, "agreement": "They agree on its sign, and span 0.38 eV (8% of ωB97M-V's).", "of_which_eV": {"zero-point": -0.13, "spin–orbit": 0.0}}, {"dissociative ionisation": "e⁻ + Zr(tBu)(OMe)3 → Zr(tBu)(OMe)2⁺ + OCH3 + 2 e⁻", "eV": {"ωB97M-V": 10.44, "PBE0-D3(BJ)": 10.25, "r²SCAN-D4": 10.2, "B2GP-PLYP-D3(BJ)": 10.5}, "agreement": "They agree on its sign, and span 0.30 eV (3% of ωB97M-V's).", "of_which_eV": {"zero-point": -0.08, "spin–orbit": 0.0}, "dissociation_energy_of_Zr(tBu)(OMe)3⁺_into_these_in_ωB97M-V_eV": 3.61}, {"dissociative ionisation": "e⁻ + Zr(tBu)(OMe)3 → Zr(tBu)(OMe)2 + OCH3⁺ (rearranged) + 2 e⁻", "eV": {"ωB97M-V": 12.22, "PBE0-D3(BJ)": 12.21, "r²SCAN-D4": 12.23, "B2GP-PLYP-D3(BJ)": 12.35}, "agreement": "They agree on its sign, and span 0.14 eV (1% of ωB97M-V's).", "of_which_eV": {"zero-point": -0.02, "spin–orbit": 0.0}, "dissociation_energy_of_Zr(tBu)(OMe)3⁺_into_these_in_ωB97M-V_eV": 5.39}, {"dissociative attachment": "e⁻ + Zr(tBu)(OMe)3 → Zr(tBu)(OMe)2⁻ + OCH3", "eV": {"ωB97M-V": 4.8, "PBE0-D3(BJ)": 4.7, "r²SCAN-D4": 4.69, "B2GP-PLYP-D3(BJ)": 4.87}, "agreement": "They agree on its sign, and span 0.18 eV (4% of ωB97M-V's).", "of_which_eV": {"zero-point": -0.19, "spin–orbit": 0.0}, "dissociation_energy_of_Zr(tBu)(OMe)3⁻_into_these_in_ωB97M-V_eV": 4.43}, {"dissociative attachment": "e⁻ + Zr(tBu)(OMe)3 → Zr(tBu)(OMe)2 + OCH3⁻", "eV": {"ωB97M-V": 3.58, "PBE0-D3(BJ)": 3.47, "r²SCAN-D4": 3.4, "B2GP-PLYP-D3(BJ)": 3.67}, "agreement": "They agree on its sign, and span 0.27 eV (8% of ωB97M-V's).", "of_which_eV": {"zero-point": -0.16, "spin–orbit": 0.0}, "dissociation_energy_of_Zr(tBu)(OMe)3⁻_into_these_in_ωB97M-V_eV": 3.21}, {"ion pair": "e⁻ + Zr(tBu)(OMe)3 → Zr(tBu)(OMe)2⁺ + OCH3⁻ + e⁻", "eV": {"ωB97M-V": 8.98, "PBE0-D3(BJ)": 8.87, "r²SCAN-D4": 8.81, "B2GP-PLYP-D3(BJ)": 9.0}, "agreement": "They agree on its sign, and span 0.19 eV (2% of ωB97M-V's).", "of_which_eV": {"zero-point": -0.11, "spin–orbit": 0.0}}]}], "notes": ["In ωB97M-V the lowest dissociative ionisation here is e⁻ + Zr(tBu)(OMe)3 → Zr(OMe)3⁺ + tBu + 2 e⁻, at 8.48 eV. It's the lowest in the other methods too.", "In ωB97M-V the lowest dissociative attachment here is e⁻ + Zr(tBu)(OMe)3 → Zr(OMe)3⁻ + tBu, at 2.35 eV. It's the lowest in the other methods too."]}, "structures": [{"species": "Zr(tBu)(OMe)3", "spin": "singlet", "in_ωB97X-D3(BJ)": {"parts": [{"part": "Zr", "count": 1, "Hirshfeld_charge_e": 0.78}, {"part": "tBu", "count": 1, "distances_Å": {"Zr–C": 2.231}, "Hirshfeld_charge_e": -0.15}, {"part": "OMe", "count": 3, "distances_Å": {"Zr–O": 1.93}, "Hirshfeld_charge_e": -0.21}], "angles_degrees": {"C–Zr–O": [104], "O–Zr–O": [114]}, "zero_point_energy_eV": 6.659, "atoms_Å": "Zr 0.000 0.000 0.000; C -1.294 -2.412 1.412; C -1.647 -0.940 1.175; C -2.943 -0.820 0.366; C -1.773 -0.194 2.508; H -2.086 -2.929 1.991; H -0.354 -2.522 1.979; H -1.177 -2.964 0.462; H -3.801 -1.269 0.907; H -2.869 -1.336 -0.607; H -3.205 0.234 0.164; H -2.581 -0.622 3.136; H -2.010 0.874 2.360; H -0.841 -0.249 3.098; C 0.150 -1.650 -2.880; O 0.032 -0.999 -1.651; H 0.123 -0.926 -3.714; H -0.681 -2.364 -3.019; H 1.099 -2.212 -2.940; C -0.830 3.192 -0.397; O -0.550 1.840 -0.197; H -1.741 3.483 0.155; H -0.994 3.407 -1.468; H 0.003 3.825 -0.041; C 2.761 -0.376 1.810; O 1.563 -0.245 1.106; H 2.601 -0.956 2.736; H 3.520 -0.900 1.203; H 3.164 0.613 2.090"}}, {"species": "Zr(tBu)(OMe)3⁺", "spin": "doublet", "⟨S²⟩_in_ωB97M-V": 0.75, "starts_relaxed": {"by the learned potential": 36, "by DFT": 2}, "in_ωB97X-D3(BJ)": {"parts": [{"part": "Zr", "count": 1, "Hirshfeld_charge_e": 0.86, "Hirshfeld_spin": 0.16}, {"part": "tBu", "count": 1, "distances_Å": {"Zr–C": 2.438}, "Hirshfeld_charge_e": 0.49, "Hirshfeld_spin": 0.83}, {"part": "OMe", "count": 3, "distances_Å": {"Zr–O": 1.891}, "Hirshfeld_charge_e": -0.12, "Hirshfeld_spin": 0.01}], "angles_degrees": {"C–Zr–O": [105, 106], "O–Zr–O": [113]}, "zero_point_energy_eV": 6.654, "atoms_Å": "Zr 0.000 0.000 0.000; C -2.692 -1.318 0.123; C -1.405 -1.969 -0.303; C -1.153 -2.167 -1.772; C -0.692 -2.859 0.676; H -3.014 -0.521 -0.565; H -2.650 -0.927 1.153; H -3.494 -2.084 0.119; H -0.107 -2.433 -1.989; H -1.777 -3.012 -2.127; H -1.448 -1.293 -2.375; H 0.361 -3.033 0.402; H -1.183 -3.853 0.673; H -0.750 -2.484 1.711; C -1.073 2.481 -1.881; O -0.725 1.336 -1.124; H -1.983 2.272 -2.464; H -0.254 2.737 -2.570; H -1.264 3.331 -1.208; C 3.099 -0.704 -0.860; O 1.734 -0.536 -0.527; H 3.386 0.016 -1.641; H 3.261 -1.726 -1.236; H 3.725 -0.545 0.031; C -0.016 0.961 3.150; O -0.103 0.442 1.835; H -0.385 1.997 3.170; H -0.630 0.347 3.826; H 1.030 0.938 3.494"}}, {"species": "Zr(tBu)(OMe)3⁻", "spin": "doublet", "⟨S²⟩_in_ωB97M-V": 0.75, "starts_relaxed": {"by the learned potential": 36, "by DFT": 2}, "in_ωB97X-D3(BJ)": {"parts": [{"part": "Zr", "count": 1, "Hirshfeld_charge_e": 0.48, "Hirshfeld_spin": 0.79}, {"part": "tBu", "count": 1, "distances_Å": {"Zr–C": 2.327}, "Hirshfeld_charge_e": -0.41, "Hirshfeld_spin": 0.06}, {"part": "OMe", "count": 2, "distances_Å": {"Zr–O": 1.999}, "Hirshfeld_charge_e": -0.36, "Hirshfeld_spin": 0.06}, {"part": "OMe", "count": 1, "distances_Å": {"Zr–O": 2.016}, "Hirshfeld_charge_e": -0.36, "Hirshfeld_spin": 0.03}], "angles_degrees": {"C–Zr–O": [90, 91, 127], "O–Zr–O": [98, 101, 155]}, "zero_point_energy_eV": 6.574, "atoms_Å": "Zr 0.000 0.000 0.000; C -1.433 2.913 -0.164; C -0.729 1.922 -1.091; C -1.738 1.343 -2.087; C 0.386 2.640 -1.851; H -2.259 2.437 0.389; H -1.855 3.780 -0.726; H -0.737 3.327 0.590; H -2.199 2.130 -2.728; H -1.268 0.611 -2.771; H -2.569 0.822 -1.574; H 1.150 3.047 -1.163; H -0.005 3.500 -2.447; H 0.909 1.962 -2.546; C 1.523 -1.040 -2.745; O 1.191 -0.476 -1.534; H 1.350 -0.337 -3.589; H 0.928 -1.954 -2.957; H 2.595 -1.330 -2.781; C -2.995 -0.390 1.369; O -1.697 -0.047 1.062; H -3.725 0.334 0.946; H -3.163 -0.413 2.467; H -3.265 -1.393 0.974; C 1.193 0.323 2.871; O 1.284 -0.094 1.550; H 1.782 -0.339 3.541; H 0.147 0.321 3.242; H 1.587 1.354 3.009"}}], "run_times": ["ωB97X-D3(BJ) relaxations of a neutral species, with its vibrations, and its single points in four functionals and with spin–orbit coupling, and its ions at that structure, its Hartree–Fock orbitals and its dipole in small fields, in PySCF, 2 runs (24 to 29 atoms): 1,513 to 1,623 s each on 16 vCPUs (AMD EPYC).", "search over the ions' shapes, conformers and spins, with the learned potential OrbMol-v2, 5 runs (5 to 29 atoms): 34 to 207 s each on 4 vCPUs (AMD EPYC).", "ωB97X-D3(BJ) relaxations of a cation, with its vibrations, and its single points in four functionals and with spin–orbit coupling, in PySCF, 2 runs (24 to 29 atoms): 723 to 1,587 s each on 16 vCPUs (AMD EPYC).", "ωB97X-D3(BJ) relaxations of an anion, with its vibrations, and its single points in four functionals and with spin–orbit coupling, in PySCF, 2 runs (24 to 29 atoms): 1,625 to 3,492 s each on 16 vCPUs (AMD EPYC).", "ωB97X-D3(BJ) relaxations of a neutral species, with its vibrations, and its single points in four functionals and with spin–orbit coupling, and its ions at that structure, its Hartree–Fock orbitals and its dipole in small fields, in PySCF (16 atoms): 921 s on 8 vCPUs (AMD EPYC).", "ωB97X-D3(BJ) relaxations of a cation, with its vibrations, and its single points in four functionals and with spin–orbit coupling, in PySCF (16 atoms): 540 s on 8 vCPUs (AMD EPYC).", "ωB97X-D3(BJ) relaxations of an anion, with its vibrations, and its single points in four functionals and with spin–orbit coupling, in PySCF (16 atoms): 777 s on 8 vCPUs (Intel Xeon).", "ωB97X-D3(BJ) relaxations of a neutral species, with its vibrations, and its single points in four functionals and with spin–orbit coupling, and its ions at that structure, its Hartree–Fock orbitals and its dipole in small fields, in PySCF, 2 runs (5 to 13 atoms): 64 to 315 s each on 4 vCPUs (AMD EPYC).", "ωB97X-D3(BJ) relaxations of a cation, with its vibrations, and its single points in four functionals and with spin–orbit coupling, in PySCF, 2 runs (5 to 13 atoms): 71 to 149 s each on 4 vCPUs (AMD EPYC).", "ωB97X-D3(BJ) relaxations of an anion, with its vibrations, and its single points in four functionals and with spin–orbit coupling, in PySCF, 2 runs (5 to 13 atoms): 70 to 297 s each on 4 vCPUs (AMD EPYC).", "search over shapes, conformers and spins, with the learned potential OrbMol-v2 (24 atoms): 99 s on 4 vCPUs (AMD EPYC)."]}